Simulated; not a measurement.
{"material": "amorphous SiO₂/largely crystalline HfO₂ with an oxide layer of 50% Al and 50% La", "family": "dipole layers between amorphous silica and largely crystalline hafnia", "design": {"dopant": "Al", "codopant": "La", "share": 50}, "added_cations_1e14_per_cm2": {"Al": 3.63, "La": 3.63}, "method": "Learned potentials made this structure. NEP89 quenched the two films, and PET-MAD relaxed them, and then, with every mass set to 25 u, melted the middle of the stack at 5000 K, held it at 3200 K for 4.5 ps, cooled it to 1400 K in 9 ps and then to 100 K, and relaxed it. r²SCAN at 500 eV (PAW, Γ point, dipole correction) then relaxed it for up to 12 steps, towards 0.12 eV/Å. Atoms tagged 0 stayed where the potentials put them, and those tagged 2 moved as one body. The undoped stacks' and crystalline oxides' values were calculated beforehand in the DFT code, with the same PAW files. A threshold shift is the vacuum step of a blank, which is the same stack with a layer of HfO₂, less this stack's.", "check_against_measurements": "This method missed its check: for six elements, differences between mean shifts were 0.32 V off, where 0.25 was allowed and predicting no change gives 0.44. That supports a large change's direction, and not its size. The other quantities are unchecked. Measured with Al alone, in other stacks: +40 mV for each 10¹⁴/cm² (Suarez-Segovia et al., IEEE Electron Device Letters), and +0.12 V for 0.56 nm of its oxide (Zheng et al., IEEE Transactions on Electron Devices, 2022).", "limits": "There is no silicon channel, gate metal or fixed charge, and the layer was put at the interface by hand. The potentials have no explicit long-range electrostatics. PET-MAD's energies favour large dipoles more than r²SCAN's do, so it probably exaggerates differences between layers. The slab's free faces can set its gap. The melt's height is fixed by an assumed volume for each oxide, which the added thickness mostly repeats.", "note": "This is one small glass. Its step scatters from glass to glass by 0.6 to 1.2 V, depending on the layer, so only the mean of many is a prediction. A state's shares are as the DFT code divides it among the atoms, and another division would give other shares.", "zero_of_the_shifts": "The blank only adds HfO₂ to HfO₂, which should shift nothing, yet its vacuum step lies 0.26 ± 0.05 V from that of the stack with no layer, for an unknown cause. So the zero of these shifts is unsure by about that much, and those from the blank were mostly more negative than the measured ones.", "threshold_shift_of_all_cells_V": {"mean": -0.405, "standard_error": 0.08, "cells": 128, "mean_from_the_stack_with_no_layer": -0.14}, "r2SCAN": {"vacuum_step_hafnia_less_silica_eV": -0.942, "slab_gap_eV": 4.197, "highest_filled_state_shares": {"O": 0.95, "Si": 0.0, "Hf": 0.04, "La": 0.01, "Al": 0.0}, "lowest_empty_state_shares": {"O": 0.41, "Si": 0.0, "Hf": 0.55, "La": 0.04, "Al": 0.0}, "threshold_shift_V": -0.148, "largest_force_left_eV_per_angstrom": 0.053, "dopants": {"Al": {"effective_coordination_number": 4.4, "oxygen_bond_angstrom": 1.824, "share_of_its_oxygens_on_Si": 0.12, "share_of_its_oxygens_on_Hf": 0.76}, "La": {"effective_coordination_number": 4.57, "oxygen_bond_angstrom": 2.397, "share_of_its_oxygens_on_Si": 0.21, "share_of_its_oxygens_on_Hf": 0.68}}, "Si_O_Si_bridges": 46, "oxygens_on_one_Si": 4, "O_O_bonds": 0}, "structure_from_the_learned_potentials": {"cell_angstrom": [10.5, 10.5, 29.0], "elements": "O O O Si O O Si Si O O O O O O Si O O Si Si O O O Si O O Si Si Si Si O O O Si Si O O O O O O O O O Si O Si O O O O O O Si Si Si O Si O Si O Si O O Si O Si Si O O O O O O O Hf Hf O O O Hf O O O Hf O Hf Hf O O O O Hf O Hf O O Hf O Hf O Hf O O Hf O Hf O O O O O O Hf O O O O Hf Hf Hf O O O O O Hf O Hf O O O Hf Hf Hf O O Hf O Hf O O O O O O La Al La O O O O Al O O Al Al O La O La O O O", "tags": "01010100010011000111100111110000001010000111001100110011100000001111001121211112211112222111111121111222212212222111221122211112121121122122112111111111111111111111", "positions_angstrom": [[1.491, 1.993, 8.874], [2.25, 4.181, 10.238], [9.067, 2.102, 5.368], [5.177, 8.073, 11.867], [9.126, 8.83, 7.525], [2.356, 5.774, 12.367], [10.117, 4.784, 8.249], [3.852, 3.66, 6.537], [1.049, 8.034, 7.592], [4.867, 8.422, 10.312], [8.272, 7.332, 5.525], [5.706, 0.946, 8.095], [7.101, 2.165, 9.868], [0.3, 10.142, 9.174], [5.2, 6.271, 7.151], [8.322, 10.027, 5.33], [3.523, 3.583, 8.097], [0.689, 1.02, 9.9], [1.975, 4.286, 11.815], [0.408, 3.981, 12.122], [8.724, 6.568, 11.866], [2.605, 4.09, 5.624], [10.39, 8.672, 8.528], [1.63, 0.842, 11.226], [0.685, 7.726, 12.028], [7.12, 2.465, 11.509], [7.511, 9.993, 11.493], [9.837, 3.497, 10.981], [1.323, 4.971, 5.999], [8.034, 4.657, 5.722], [4.728, 7.453, 6.145], [4.507, 6.543, 8.599], [7.152, 0.854, 8.846], [3.943, 8.838, 6.441], [2.521, 7.4, 10.132], [4.949, 4.838, 6.447], [9.998, 4.613, 9.824], [9.481, 3.463, 7.545], [6.614, 1.457, 5.649], [8.233, 0.871, 7.627], [0.058, 4.29, 5.259], [7.327, 10.088, 9.854], [3.667, 0.665, 12.773], [3.822, 7.842, 9.239], [1.112, 4.947, 7.627], [1.286, 8.006, 5.98], [9.978, 1.97, 10.428], [2.729, 3.052, 12.577], [4.82, 10.1, 6.014], [6.773, 6.34, 7.412], [8.421, 3.524, 11.72], [9.97, 7.753, 9.776], [9.26, 3.594, 5.928], [5.319, 1.043, 6.504], [2.763, 2.932, 9.313], [5.588, 6.658, 12.385], [2.99, 1.63, 11.73], [9.29, 6.03, 7.61], [9.034, 8.709, 5.901], [0.013, 8.662, 5.251], [8.076, 6.075, 6.528], [2.578, 8.879, 5.591], [1.52, 6.485, 5.502], [8.101, 0.973, 6.004], [6.254, 9.229, 12.234], [2.193, 7.297, 11.716], [9.637, 7.767, 11.383], [3.412, 8.268, 12.447], [3.565, 8.89, 8.02], [4.25, 2.17, 6.108], [3.706, 2.058, 10.328], [7.537, 0.986, 12.112], [6.838, 5.319, 23.042], [0.395, 3.503, 16.232], [4.126, 5.556, 23.142], [1.197, 7.104, 18.195], [2.686, 0.921, 19.885], [0.386, 10.309, 19.974], [7.803, 9.255, 18.501], [4.243, 1.654, 23.182], [8.15, 0.205, 23.184], [10.256, 7.256, 19.742], [5.166, 3.471, 19.657], [4.323, 1.712, 18.982], [5.552, 0.224, 19.753], [6.908, 7.247, 22.356], [1.344, 3.512, 21.573], [5.204, 7.269, 23.575], [10.424, 3.437, 23.161], [4.95, 4.785, 17.498], [1.492, 7.753, 16.141], [5.688, 6.668, 17.084], [0.11, 9.303, 17.726], [0.132, 9.712, 15.535], [8.263, 1.18, 20.786], [8.223, 1.843, 17.83], [9.5, 9.027, 22.977], [2.239, 6.473, 20.006], [3.777, 5.152, 19.292], [2.61, 8.618, 18.402], [9.301, 2.293, 19.41], [7.966, 8.005, 23.749], [8.253, 6.129, 21.211], [9.116, 5.056, 22.736], [5.633, 1.903, 21.749], [6.733, 3.643, 17.768], [2.657, 2.063, 22.1], [4.836, 5.344, 21.327], [0.387, 1.843, 18.197], [2.272, 4.969, 22.579], [2.921, 10.446, 23.341], [8.425, 8.96, 21.267], [6.328, 3.825, 21.594], [2.266, 3.766, 19.755], [3.252, 9.222, 21.026], [7.304, 5.673, 18.21], [10.199, 6.716, 23.222], [4.116, 8.883, 22.811], [3.39, 8.717, 16.403], [4.49, 8.974, 19.378], [4.573, 3.604, 23.656], [5.434, 10.464, 23.302], [7.961, 3.244, 22.64], [5.357, 8.706, 17.343], [9.787, 6.468, 17.394], [9.457, 9.065, 19.462], [5.53, 2.012, 17.22], [9.327, 1.748, 22.518], [4.017, 9.833, 14.888], [0.148, 0.299, 23.129], [1.982, 5.302, 17.637], [1.619, 0.243, 18.278], [6.77, 0.064, 21.676], [8.979, 5.604, 19.293], [1.818, 0.178, 16.247], [2.819, 7.297, 23.037], [1.63, 0.167, 21.608], [10.144, 4.078, 18.78], [1.236, 6.774, 21.83], [5.741, 8.718, 21.408], [0.162, 1.982, 21.003], [10.455, 5.05, 21.18], [0.778, 8.743, 21.945], [4.803, 6.958, 19.099], [2.825, 2.519, 17.574], [7.284, 10.292, 16.723], [2.942, 9.735, 13.482], [7.359, 5.389, 13.254], [1.279, 9.634, 13.906], [7.781, 3.741, 19.842], [6.079, 3.297, 12.364], [8.911, 9.203, 11.754], [8.777, 6.921, 15.929], [8.88, 8.676, 15.668], [7.058, 6.603, 15.629], [9.359, 2.528, 16.345], [1.297, 3.528, 17.973], [3.799, 0.091, 17.723], [3.656, 1.626, 15.722], [7.907, 3.607, 16.147], [1.072, 5.504, 15.228], [4.057, 6.925, 15.953], [9.457, 0.881, 15.657], [9.557, 5.994, 14.65]]}, "structure_after_r2SCAN": {"cell_angstrom": [10.5, 10.5, 29.0], "elements": "O O O Si O O Si Si O O O O O O Si O O Si Si O O O Si O O Si Si Si Si O O O Si Si O O O O O O O O O Si O Si O O O O O O Si Si Si O Si O Si O Si O O Si O Si Si O O O O O O O Hf Hf O O O Hf O O O Hf O Hf Hf O O O O Hf O Hf O O Hf O Hf O Hf O O Hf O Hf O O O O O O Hf O O O O Hf Hf Hf O O O O O Hf O Hf O O O Hf Hf Hf O O Hf O Hf O O O O O O La Al La O O O O Al O O Al Al O La O La O O O", "tags": "01010100010011000111100111110000001010000111001100110011100000001111001121211112211112222111111121111222212212222111221122211112121121122122112111111111111111111111", "positions_angstrom": [[1.491, 1.993, 8.874], [2.268, 4.171, 10.208], [9.067, 2.102, 5.368], [5.21, 8.014, 11.805], [9.126, 8.83, 7.525], [2.399, 5.739, 12.333], [10.117, 4.784, 8.249], [3.852, 3.66, 6.537], [1.049, 8.034, 7.592], [4.892, 8.434, 10.272], [8.272, 7.332, 5.525], [5.706, 0.946, 8.095], [7.126, 2.152, 9.863], [0.317, 10.13, 9.174], [5.2, 6.271, 7.151], [8.322, 10.027, 5.33], [3.523, 3.583, 8.097], [0.704, 1.008, 9.9], [2.013, 4.257, 11.78], [0.452, 3.938, 12.096], [8.721, 6.522, 11.798], [2.605, 4.09, 5.624], [10.39, 8.672, 8.528], [1.66, 0.832, 11.214], [0.688, 7.637, 11.974], [7.148, 2.414, 11.501], [7.533, 9.943, 11.469], [9.857, 3.468, 10.978], [1.323, 4.971, 5.999], [8.034, 4.657, 5.722], [4.728, 7.453, 6.145], [4.507, 6.543, 8.599], [7.152, 0.854, 8.846], [3.943, 8.838, 6.441], [2.522, 7.385, 10.098], [4.949, 4.838, 6.447], [9.995, 4.59, 9.822], [9.481, 3.463, 7.545], [6.614, 1.457, 5.649], [8.233, 0.871, 7.627], [0.058, 4.29, 5.259], [7.336, 10.076, 9.837], [3.708, 0.643, 12.758], [3.827, 7.842, 9.229], [1.112, 4.947, 7.627], [1.286, 8.006, 5.98], [9.986, 1.944, 10.419], [2.773, 3.036, 12.547], [4.82, 10.1, 6.014], [6.773, 6.34, 7.412], [8.45, 3.458, 11.731], [9.973, 7.728, 9.746], [9.26, 3.594, 5.928], [5.319, 1.043, 6.504], [2.776, 2.911, 9.306], [5.601, 6.584, 12.279], [3.02, 1.612, 11.714], [9.29, 6.03, 7.61], [9.034, 8.709, 5.901], [0.013, 8.662, 5.251], [8.076, 6.075, 6.528], [2.578, 8.879, 5.591], [1.52, 6.485, 5.502], [8.101, 0.973, 6.004], [6.281, 9.17, 12.211], [2.207, 7.256, 11.681], [9.644, 7.717, 11.35], [3.463, 8.194, 12.37], [3.565, 8.89, 8.02], [4.25, 2.17, 6.108], [3.729, 2.033, 10.306], [7.542, 0.932, 12.11], [6.971, 5.014, 22.853], [0.564, 3.202, 16.05], [4.259, 5.251, 22.953], [1.359, 6.827, 18.02], [2.845, 0.628, 19.719], [0.516, 10.034, 19.79], [7.982, 8.959, 18.285], [4.376, 1.348, 22.992], [8.283, -0.1, 22.995], [10.407, 6.955, 19.564], [5.316, 3.179, 19.474], [4.499, 1.395, 18.833], [5.717, -0.092, 19.586], [7.04, 6.942, 22.166], [1.477, 3.207, 21.384], [5.337, 6.964, 23.386], [10.557, 3.132, 22.972], [5.113, 4.48, 17.297], [1.65, 7.491, 15.939], [5.821, 6.381, 16.924], [0.289, 8.988, 17.564], [0.291, 9.439, 15.391], [8.398, 0.877, 20.595], [8.388, 1.544, 17.634], [9.633, 8.722, 22.788], [2.383, 6.186, 19.816], [3.915, 4.841, 19.097], [2.785, 8.318, 18.211], [9.455, 1.981, 19.221], [8.099, 7.7, 23.559], [8.386, 5.824, 21.022], [9.249, 4.751, 22.547], [5.766, 1.598, 21.559], [6.9, 3.363, 17.599], [2.79, 1.758, 21.911], [4.969, 5.038, 21.138], [0.549, 1.546, 18.01], [2.405, 4.664, 22.39], [3.054, 10.14, 23.152], [8.558, 8.655, 21.078], [6.461, 3.52, 21.405], [2.381, 3.492, 19.57], [3.385, 8.923, 20.838], [7.466, 5.389, 18.019], [10.332, 6.411, 23.032], [4.248, 8.578, 22.622], [3.556, 8.448, 16.223], [4.647, 8.66, 19.212], [4.706, 3.299, 23.467], [5.567, 10.159, 23.113], [8.094, 2.938, 22.451], [5.502, 8.417, 17.18], [9.953, 6.187, 17.215], [9.607, 8.763, 19.282], [5.712, 1.707, 17.063], [9.46, 1.443, 22.329], [4.186, 9.602, 14.72], [0.281, -0.006, 22.94], [2.136, 5.016, 17.449], [1.783, -0.049, 18.113], [6.903, -0.242, 21.487], [9.14, 5.3, 19.117], [2.004, -0.139, 16.094], [2.952, 6.992, 22.848], [1.762, -0.138, 21.419], [10.282, 3.772, 18.57], [1.369, 6.469, 21.641], [5.874, 8.412, 21.219], [0.294, 1.686, 20.819], [10.575, 4.736, 20.978], [0.911, 8.438, 21.755], [4.946, 6.639, 18.916], [2.988, 2.24, 17.439], [7.45, 10.026, 16.5], [3.039, 9.646, 13.388], [7.373, 5.315, 13.191], [1.382, 9.482, 13.736], [7.935, 3.435, 19.647], [6.084, 3.235, 12.325], [8.933, 9.161, 11.726], [8.927, 6.657, 15.788], [9.041, 8.4, 15.494], [7.203, 6.367, 15.474], [9.521, 2.246, 16.178], [1.443, 3.24, 17.789], [3.964, -0.195, 17.58], [3.853, 1.39, 15.588], [8.071, 3.326, 15.981], [1.172, 5.234, 15.067], [4.224, 6.653, 15.758], [9.617, 0.599, 15.494], [9.662, 5.742, 14.483]]}, "run_times": ["melt and quench of 2 cells with the learned potential PET-MAD, 64 runs (164 atoms): 2,289 to 4,539 s each on 4 vCPUs (AMD EPYC, Intel Xeon).", "r²SCAN relaxation, 128 runs (164 atoms): 127 to 995 s each on 16 vCPUs (AMD EPYC, Intel Xeon).", "HSE06 single point, 4 runs (164 atoms): 463 to 758 s each on 16 vCPUs (AMD EPYC)."]}